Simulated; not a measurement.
{"formula": "KFeZrS3", "space_group": "Cmcm", "property": "Bader charges", "method": {"name": "r²SCAN, with Bader's analysis of the density", "program": "our DFT code", "known_error": "In our tests on over 100 crystals, our DFT code's and VASP's mean charges of an element differed by 0.01 e in the median, and by about 0.3 e at most, in perchlorates, where our DFT code's match a calculation with all the electrons."}, "notes": ["A Bader charge is not an oxidation state: in a salt it's usually smaller, and in an alloy it also counts how the atoms share the space.", "Our own script averages the atoms' charges, and gives any maximum of the density on a bond between two like atoms of a non-metal or metalloid to those atoms.", "Electrons between the atoms, as in an electride, count as an atom's unless the density has a maximum there.", "The remaining notes are on the crystal's structure and ground state.", "Without a U, r²SCAN can turn an insulating sulfide or selenide with moments into a metal, as r²SCAN did GaV₄S₈ in our tests, though most such metals had no gap in HSE06 either.", "r²SCAN can give a metal moments that are too large, or that the real one lacks, and can choose the wrong order."], "caution": "The crystal's structure or ground state is in some doubt; see the notes after the results.", "values": {"mean_charges_e": {"K": 0.84, "Fe": 0.8, "Zr": 2.03, "S": -1.22}, "mean_basin_volumes_Å3": {"K": 20.5, "Fe": 12.3, "Zr": 12.9, "S": 28.5}}, "structure": {"cell": {"a": 3.75, "b": 14.321, "c": 9.773}, "sites": [["K", "4c", 0, 0.2554, 0.25], ["Fe", "4c", 0, 0.5297, 0.25], ["Zr", "4a", 0, 0, 0], ["S", "4c", 0, 0.9319, 0.25], ["S", "8f", 0, 0.3799, 0.5574]], "relaxed_in": "r²SCAN", "starting_structure": "a calculated one from the Alexandria database"}, "ground_state": {"method": "r²SCAN", "program": "our DFT code", "energy_above_hull_meV_per_atom": 0, "magnetic_order": "ferromagnetic", "kind_of_order_is_decided_in_this_method": false}, "notes_on_the_results": {"notes": ["The remaining notes are on the crystal's structure and ground state.", "The magnetic order is undecided, since the lowest states are too close to rank with confidence."]}, "run_times": {"this_property": ["Our DFT code, r²SCAN single point with Bader charges (12 atoms, 540 k-points, spin-polarised): 43 s on 16 vCPUs (AMD EPYC)."]}}